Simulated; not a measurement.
{"title": "SbH₃(g) → SbH₂* + H*, at the two atoms of one dimer (bare Ge and bare Ge) on Si(001)-2×1", "sort": "dissociative adsorption", "process": "epitaxy on Si from the vapour, or its doping, pretreatment or contamination", "equation": "SbH₃(g) → SbH₂* + H*", "surface": "Si(001)-2×1: rows of dimers, eight to a cell. It is clean. The site is the two atoms of one dimer (Ge and Ge), which are bare. In the equation, * marks a group on the surface.", "molecules": ["stibine"], "series": [{"series": "dissociative adsorption, as the reaction changes (crystal: Si; face: (001)-2×1; cover of the other sites: none; at the two atoms of one dimer (bare Ge and bare Ge))", "what_changes": "the reaction", "here": "SbH₃(g) → SbH₂* + H*"}, {"series": "dissociative adsorption, as the site's atoms change (reaction: SbH₃(g) → SbH₂* + H*; crystal: Si; face: (001)-2×1; cover of the other sites: none; site: the two atoms of one dimer)", "what_changes": "the site's atoms", "here": "at the two atoms of one dimer (bare Ge and bare Ge)"}, {"series": "dissociative adsorption, as the cover of the other sites changes (reaction: SbH₃(g) → SbH₂* + H*; crystal: Si; face: (001)-2×1; at the two atoms of one dimer (bare Ge and bare Ge))", "what_changes": "the cover of the other sites", "here": "none"}, {"series": "dissociative adsorption, as the site changes (reaction: SbH₃(g) → SbH₂* + H*; crystal: Si; face: (001)-2×1; cover of the other sites: none; site's atoms: Ge and Ge)", "what_changes": "the site", "here": "at the two atoms of one dimer (bare Ge and bare Ge)"}], "method": {"slab": "The slab has 7 atomic layers, and was built at the bulk's r²SCAN+rVV10 lattice constants. Its lowest two layers are held, as is the underside's ending of H. The top's reconstruction and cover were chosen, and weren't tested against others. For this record DFT relaxed all but the 64 held atoms of the slab's 144 (Ge₂Si₁₁₀H₃₂), in a periodic cell of 15.37 by 15.37 Å at 90° (2.36 nm²) that is 25 Å high.", "dft": "Plane-wave PAW DFT in our DFT code, with a cutoff of 510 eV (around which the plane waves fade out), the single k-point (0.25, 0.25), Gaussian smearing of 0.02 eV and a dipole correction. Each gas is one molecule in a box, at the same cutoff. Structures were converged on r²SCAN+rVV10's own forces, to 0.03 eV/Å unless a doubt says otherwise, by our optimiser, in which a learned potential only chooses the next point. Each energy is then a single point with a search for lower electronic states, magnetic ones included. The values in HSE06-D3(BJ), rev-vdW-DF2 and RPBE are such single points on r²SCAN+rVV10's structures, and not those methods' own minima or saddles. RPBE has no dispersion term, so can put a state that dispersion binds, as it does a large adsorbed molecule, far too high.", "search": "Paths were searched with the potential PET-MAD (PET-MAD-S 1.6, learned from r²SCAN without spin), with D3(BJ) added. From 2 choices of reacting atoms it relaxed 213 poses with the bonds half made, tried to climb from 31 of them to saddles, and drove the bonds from 36 other starts, and found 14 paths, repeats included. Some of those tries were on this slab with its other bare atoms of group IV capped by H, since the potential can let them catch the fragments. A saddle from there was only a first guess on the bare slab. 4 of the lowest paths were then tried in DFT. The record gives one that runs downhill from the gas if there is one, and otherwise the lowest, preferring those without side reactions. Each saddle has a negative curvature in DFT, and was followed down on both sides. A lower path, or another reaction altogether, may exist. Any barrier between the gas and the path's start wasn't searched for in DFT.", "zero_point_terms": "They are harmonic, from the vibrations of 10 atoms at and around the reacting bonds, with all the others held. Each is for r²SCAN+rVV10's own states, and needn't suit a method whose value is between others.", "warnings": "The optimiser's points go through the program's interface for dynamics, which can warn of a trajectory's energy whenever the search jumps to an unrelated structure. A real change of electronic state at a given structure shows against its single point, and is then listed as a doubt."}, "known_errors": ["This sort of step missed our check against measurements. Against 3 measured activation energies of hydrides' and HCl's sticking on Si(001) and Ge(001), with zero-point terms added and the lowest of our mechanisms for each, r²SCAN+rVV10 was off by 0.33 eV on average (98% of their mean size), and too low in each. On the same structures the error was 0.26 eV (77%) in HSE06-D3(BJ), 0.21 eV (62%) in rev-vdW-DF2, 0.19 eV (57%) in RPBE. An apparent activation energy of sticking is only a rough measure of the saddle's energy from the gas.", "In 94 random steps of this kind, a second search with two to four times the tries found a path more than 0.1 eV lower, or one with no barrier, in 6, where barriers averaged 1.0 eV. Six slower ones hadn't ended, and neither search can find a mechanism that wasn't among its routes.", "On our structures, mostly of non-metals, VASP's single points repeated 133 of r²SCAN+rVV10's barriers to 0.008 eV on average (1% of their mean size), and 159 reaction energies to 0.012 eV (1%). A finer k-mesh moved such values by under 0.01 eV on average (under 1%), and by 0.17 eV at most.", "Energies are electronic ones, extrapolated to no smearing, with no zero-point, thermal or entropy terms and no spin–orbit coupling. They hold for this slab and coverage, and the slab's size wasn't varied for this case."], "doubts": ["Some of these results are doubtful; see the notes after them."], "reacting_bonds": {"site_and_mechanism": "SbH₂ goes to a surface Ge atom and H to the other", "bonds_to_form": ["Sb145–Ge11", "H146–Ge12"], "bonds_to_break": ["Sb145–H146"]}, "outcome": "One saddle was found on the path.", "values": [{"quantity": "barrier", "definition": "The energy of the saddle less that of the path's start.", "eV": {"r²SCAN+rVV10": 0.66, "HSE06-D3(BJ)": 0.74, "rev-vdW-DF2": 0.67, "RPBE": 0.66}, "agreement": "The slab's 3 methods with dispersion span 0.08 eV, or 12% of r²SCAN+rVV10's value.", "zero_point_term_to_add_eV": {"r²SCAN+rVV10": -0.07}}, {"quantity": "saddle's energy from the gas", "definition": "The energy of the saddle less that of the reactants apart. It's negative where the saddle lies below the gas's level.", "eV": {"r²SCAN+rVV10": -0.27, "HSE06-D3(BJ)": -0.4, "rev-vdW-DF2": -0.1, "RPBE": 0.35}, "agreement": "The slab's 3 methods with dispersion agree on the sign, and span 0.30 eV, or 111% of r²SCAN+rVV10's value. RPBE, without dispersion, has the opposite sign to r²SCAN+rVV10.", "zero_point_term_to_add_eV": {"r²SCAN+rVV10": -0.02}}, {"quantity": "reverse barrier", "definition": "The energy of the saddle less that of the path's end.", "eV": {"r²SCAN+rVV10": 1.8, "HSE06-D3(BJ)": 1.81, "rev-vdW-DF2": 1.65, "RPBE": 1.62}, "agreement": "The slab's 3 methods with dispersion span 0.16 eV, or 9% of r²SCAN+rVV10's value.", "zero_point_term_to_add_eV": {"r²SCAN+rVV10": -0.08}}, {"quantity": "adsorption energy", "definition": "The energy of the path's start less that of the reactants apart. It's negative where the gas binds. In that state Ge11–Sb145 formed already, though none of the step's bonds has parted. Only places near the reacting sites were searched.", "eV": {"r²SCAN+rVV10": -0.93, "HSE06-D3(BJ)": -1.14, "rev-vdW-DF2": -0.77, "RPBE": -0.31}, "agreement": "The slab's 3 methods with dispersion agree on the sign, and span 0.37 eV, or 40% of r²SCAN+rVV10's value. RPBE, without dispersion, has the same sign as r²SCAN+rVV10.", "zero_point_term_to_add_eV": {"r²SCAN+rVV10": 0.06}}, {"quantity": "reaction energy", "definition": "The energy of the path's end less that of the reactants apart. It's negative where the step releases energy. The product is the minimum in which this path ends, and may not be the lowest.", "eV": {"r²SCAN+rVV10": -2.07, "HSE06-D3(BJ)": -2.21, "rev-vdW-DF2": -1.74, "RPBE": -1.27}, "agreement": "The slab's 3 methods with dispersion agree on the sign, and span 0.47 eV, or 23% of r²SCAN+rVV10's value. RPBE, without dispersion, has the same sign as r²SCAN+rVV10.", "zero_point_term_to_add_eV": {"r²SCAN+rVV10": 0.07}}], "rate_constants": {"about": "log₁₀ of rates in s⁻¹ over one saddle at one site, by harmonic transition-state theory. Each takes its method's energies, and r²SCAN+rVV10's quantum vibrations of the atoms that the zero-point terms cover, with those under 50 cm⁻¹ raised to that. The spread is that of the methods with dispersion. It isn't the whole error, since tunnelling, other paths, anharmonic motion and the other atoms' entropy are left out. None is given where a barrier is too low for the theory, or from a molecule that the method binds by under 3kT. They haven't been checked against measurements, and aren't rates of growth or etching.", "tables": [{"of": "From the gas over the saddle. It's for a free site and an ideal gas at 1 Torr, and holds while adsorbed molecules mostly desorb again. None is given where they would mostly fill the site.", "rates": [{"celsius": 400, "log10_per_second": {"r²SCAN+rVV10": 4.0, "HSE06-D3(BJ)": null, "rev-vdW-DF2": 2.7, "RPBE": -0.7}}, {"celsius": 600, "log10_per_second": {"r²SCAN+rVV10": 3.7, "HSE06-D3(BJ)": 4.4, "rev-vdW-DF2": 2.6, "RPBE": 0.1}, "spread_in_decades": 1.8}, {"celsius": 800, "log10_per_second": {"r²SCAN+rVV10": 3.5, "HSE06-D3(BJ)": 4.1, "rev-vdW-DF2": 2.7, "RPBE": 0.6}, "spread_in_decades": 1.4}, {"celsius": 1000, "log10_per_second": {"r²SCAN+rVV10": 3.4, "HSE06-D3(BJ)": 3.9, "rev-vdW-DF2": 2.7, "RPBE": 1.0}, "spread_in_decades": 1.2}]}, {"of": "From the path's start over the saddle. The molecule can desorb instead, so this doesn't rank gases by how readily they react.", "rates": [{"celsius": 400, "log10_per_second": {"r²SCAN+rVV10": 7.9, "HSE06-D3(BJ)": 7.3, "rev-vdW-DF2": 7.9, "RPBE": 7.9}, "spread_in_decades": 0.6}, {"celsius": 600, "log10_per_second": {"r²SCAN+rVV10": 9.0, "HSE06-D3(BJ)": 8.5, "rev-vdW-DF2": 8.9, "RPBE": 9.0}, "spread_in_decades": 0.5}, {"celsius": 800, "log10_per_second": {"r²SCAN+rVV10": 9.6, "HSE06-D3(BJ)": 9.2, "rev-vdW-DF2": 9.6, "RPBE": null}, "spread_in_decades": 0.4}, {"celsius": 1000, "log10_per_second": {"r²SCAN+rVV10": 10.1, "HSE06-D3(BJ)": 9.8, "rev-vdW-DF2": 10.1, "RPBE": null}, "spread_in_decades": 0.3}]}, {"of": "Backwards from the path's end over the saddle.", "rates": [{"celsius": 400, "log10_per_second": {"r²SCAN+rVV10": 0.2, "HSE06-D3(BJ)": 0.1, "rev-vdW-DF2": 1.3, "RPBE": 1.5}, "spread_in_decades": 1.2}, {"celsius": 600, "log10_per_second": {"r²SCAN+rVV10": 3.2, "HSE06-D3(BJ)": 3.1, "rev-vdW-DF2": 4.1, "RPBE": 4.2}, "spread_in_decades": 1.0}, {"celsius": 800, "log10_per_second": {"r²SCAN+rVV10": 5.1, "HSE06-D3(BJ)": 5.0, "rev-vdW-DF2": 5.8, "RPBE": 5.9}, "spread_in_decades": 0.8}, {"celsius": 1000, "log10_per_second": {"r²SCAN+rVV10": 6.4, "HSE06-D3(BJ)": 6.3, "rev-vdW-DF2": 7.0, "RPBE": 7.1}, "spread_in_decades": 0.7}]}]}, "notes": ["HSE06-D3(BJ)'s values are less sure, since the program warned of the surface before the step, the path's start, the saddle and the path's end (dispersion reference change)."], "states": {"about": "All of these are r²SCAN+rVV10's, unless a key names another method. An atom's number is its place in the cell, and a bonded neighbour is any atom within about 1.3 times the sum of the covalent radii, which at a saddle can be a mere contact. Energies count from the surface before the step, with any arriving gas far away. An imaginary wavenumber is from DFT's curvature along a direction that the optimiser's model gave, so its size is a lower limit. Stiff vibrations are the harmonic ones above 1300 cm⁻¹, of the atoms around the reacting bonds alone. Bader's charges are left out where their basins were doubtful, and on a slab with covalent bonds between like atoms, where their signs can mislead. Löwdin's are on another scale, and are too positive by the electrons that their orbitals miss, as their mean shows. A slab's gap and edges are those of the whole thin slab at its k-points, surface states and underside included, so they aren't the material's own. Those points omit Γ, so they can overstate even the slab's gap, and serve only to compare states. Where a molecule has no bound empty level, its LUMO is a state of its box. The dipole is the whole cell's, and is positive where its positive end is on top.", "in_order": [{"state": "the surface before the step", "is": "a minimum", "bonded_neighbours_Å": {"Ge11": "Si23 2.38, Si27 2.38, Ge12 2.52", "Ge12": "Si28 2.47, Si24 2.47, Ge11 2.52"}, "loewdin_charges_e": {"Ge11": 0.19, "Ge12": -0.13, "mean of all atoms": 0.04}, "gap_eV": {"r²SCAN+rVV10": 0.61, "HSE06-D3(BJ)": 0.98}, "band_edges_from_the_vacuum_eV": {"r²SCAN+rVV10": {"highest_filled": -5.32, "lowest_empty": -4.72}, "HSE06-D3(BJ)": {"highest_filled": -5.48, "lowest_empty": -4.5}}, "dipole_e_Å": -0.29}, {"state": "the arriving gas", "is": "a molecule of SbH₃", "lengths_Å": {"Sb145–H146": 1.71}, "stiff_vibrations_per_cm": [1952, 1958, 1958], "bonded_neighbours_Å": {"Sb145": "H148 1.71, H147 1.71, H146 1.71", "H146": "Sb145 1.71"}, "loewdin_charges_e": {"Sb145": 0.31, "H146": -0.06, "mean of all atoms": 0.04}, "homo_lumo_gap_eV": {"r²SCAN+rVV10": 6.06, "HSE06-D3(BJ)": 6.45}}, {"state": "the path's start", "is": "a minimum", "energy_eV": -0.93, "lengths_Å": {"Sb145–Ge11": 2.71, "H146–Ge12": 4.37, "Sb145–H146": 1.69}, "stiff_vibrations_per_cm": [2000, 2019, 2031], "bonded_neighbours_Å": {"Ge11": "Si23 2.40, Si27 2.40, Ge12 2.57, Sb145 2.71", "Ge12": "Si28 2.48, Si24 2.48, Ge11 2.57", "Sb145": "H147 1.69, H148 1.69, H146 1.69, Ge11 2.71", "H146": "Sb145 1.69"}, "loewdin_charges_e": {"Ge11": -0.03, "Ge12": -0.16, "Sb145": 0.7, "H146": -0.02, "mean of all atoms": 0.04}, "gap_eV": {"r²SCAN+rVV10": 0.63, "HSE06-D3(BJ)": 1.01}, "dipole_e_Å": 0.21}, {"state": "the saddle", "is": "a saddle", "energy_eV": -0.27, "lengths_Å": {"Sb145–Ge11": 2.66, "H146–Ge12": 2.1, "Sb145–H146": 1.85}, "angles_deg": {"H146–Sb145–Ge11": 81, "Sb145–H146–Ge12": 118}, "imaginary_wavenumber_per_cm": 769, "stiff_vibrations_per_cm": [1894, 2005], "bonded_neighbours_Å": {"Ge11": "Si23 2.38, Si27 2.39, Ge12 2.55, Sb145 2.66", "Ge12": "Si24 2.44, Si28 2.44, Ge11 2.55", "Sb145": "H148 1.69, H147 1.71, H146 1.85, Ge11 2.66", "H146": "Sb145 1.85"}, "loewdin_charges_e": {"Ge11": -0.06, "Ge12": -0.16, "Sb145": 0.55, "H146": 0.01, "mean of all atoms": 0.04}, "gap_eV": {"r²SCAN+rVV10": 0.63, "HSE06-D3(BJ)": 1.01}, "dipole_e_Å": 0.14}, {"state": "the path's end", "is": "a minimum", "energy_eV": -2.07, "lengths_Å": {"Sb145–Ge11": 2.64, "H146–Ge12": 1.54, "Sb145–H146": 4.18}, "stiff_vibrations_per_cm": [1863, 1914, 2066], "bonded_neighbours_Å": {"Ge11": "Si23 2.40, Si27 2.40, Ge12 2.49, Sb145 2.64", "Ge12": "H146 1.54, Si24 2.40, Si28 2.40, Ge11 2.49", "Sb145": "H148 1.72, H147 1.72, Ge11 2.64", "H146": "Ge12 1.54"}, "loewdin_charges_e": {"Ge11": -0.05, "Ge12": 0.07, "Sb145": 0.28, "H146": -0.01, "mean of all atoms": 0.04}, "gap_eV": {"r²SCAN+rVV10": 0.64, "HSE06-D3(BJ)": 1.02}, "dipole_e_Å": -0.18}]}, "structures": {"about": "Positions in Å of the reacting groups and the atoms that hold them, with the vacuum along +z. The slab is periodic in its plane, so two bonded atoms may be printed a cell apart. The minima and saddles are r²SCAN+rVV10's.", "the path's start": "Ge11 8.50 7.68 14.81; Ge12 11.00 7.68 15.45; Si23 7.81 5.64 13.74; Si24 11.43 5.88 13.81; Si27 7.79 9.73 13.77; Si28 11.42 9.49 13.82; Sb145 7.15 7.50 17.15; H146 7.98 7.05 18.56; H147 5.86 6.42 17.23; H148 6.37 8.88 17.74", "the saddle": "Ge11 8.38 7.68 14.82; Ge12 10.88 7.68 15.28; Si23 7.79 5.63 13.76; Si24 11.42 5.83 13.79; Si27 7.78 9.75 13.79; Si28 11.44 9.54 13.80; Sb145 8.31 7.48 17.47; H146 10.13 7.31 17.21; H147 7.22 6.63 18.48; H148 8.16 9.03 18.13", "the path's end": "Ge11 8.27 7.68 15.03; Ge12 10.76 7.68 15.05; Si23 7.80 5.69 13.78; Si24 11.43 5.78 13.75; Si27 7.80 9.69 13.79; Si28 11.43 9.59 13.76; Sb145 7.33 7.55 17.49; H146 11.38 7.68 16.46; H147 5.73 7.50 16.85; H148 7.28 9.26 17.57"}, "notes_on_the_results": {"doubts": ["One of the potential's lowest adsorbed complexes reacted as DFT relaxed it, by this step or another, so there may be a way with no barrier, or a deeper well before the saddle."]}, "run_times": ["relaxations with the learned potential PET-MAD and D3(BJ) (144 atoms): 112 s on 8 vCPUs (AMD EPYC).", "r²SCAN+rVV10 relaxation in our DFT code, with the learned potential PET-MAD choosing the steps, 6 runs (144 to 148 atoms): 55 to 281 s each on 16 vCPUs (AMD EPYC).", "r²SCAN+rVV10 single point in our DFT code, with a search for lower electronic states, 9 runs (144 to 148 atoms): 121 to 373 s each on 16 vCPUs (AMD EPYC, Intel Xeon).", "search for the step's paths with the learned potential PET-MAD and D3(BJ), 2 runs (148 to 162 atoms): 3,343 to 7,988 s each on 16 vCPUs (AMD EPYC, Intel Xeon).", "r²SCAN+rVV10 relaxation of a molecule in our DFT code, with the learned potential PET-MAD choosing the steps (4 atoms): 17 s on 8 vCPUs (AMD EPYC).", "r²SCAN+rVV10 single point of a molecule in our DFT code, with a search for lower electronic states (4 atoms): 16 s on 8 vCPUs (AMD EPYC).", "r²SCAN+rVV10 search for saddles and their ends in our DFT code, with the learned potential PET-MAD choosing the steps (148 atoms): 1,395 s on 16 vCPUs (AMD EPYC).", "rev-vdW-DF2 single point of a molecule in our DFT code, with a search for lower electronic states (4 atoms): 13 s on 8 vCPUs (AMD EPYC).", "RPBE single point of a molecule in our DFT code, with a search for lower electronic states (4 atoms): 8 s on 8 vCPUs (AMD EPYC).", "HSE06-D3(BJ) single point of a molecule in our DFT code, with a search for lower electronic states (4 atoms): 15 s on 8 vCPUs (AMD EPYC).", "rev-vdW-DF2 single point in our DFT code, with a search for lower electronic states (144 atoms): 125 s on 16 vCPUs (Intel Xeon).", "RPBE single point in our DFT code, with a search for lower electronic states (144 atoms): 60 s on 16 vCPUs (AMD EPYC).", "HSE06-D3(BJ) single point in our DFT code, with a search for lower electronic states (144 atoms): 20 s on one H200.", "rev-vdW-DF2 single points on 3 structures in our DFT code, with a search for lower electronic states (148 atoms): 295 s on 16 vCPUs (AMD EPYC).", "RPBE single points on 3 structures in our DFT code, with a search for lower electronic states (148 atoms): 145 s on 16 vCPUs (AMD EPYC).", "HSE06-D3(BJ) single points on 3 structures in our DFT code, with a search for lower electronic states (148 atoms): 59 s on one H200.", "r²SCAN+rVV10 force constants by finite differences in our DFT code, 4 runs (144 to 148 atoms): 320 to 797 s each on 16 vCPUs (AMD EPYC).", "r²SCAN+rVV10 force constants by finite differences in our DFT code (4 atoms): 52 s on 8 vCPUs (AMD EPYC)."]}